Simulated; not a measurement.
{"formula": "Y2CrO6", "space_group": "I-42m", "property": "refractive index and optical absorption", "method": {"name": "r²SCAN by independent particles, moved to HSE06's gap, without excitons, local fields, phonons or spin–orbit coupling", "program": "dft", "known_error": "In our tests on 54 crystals with direct gaps over 1.2 eV, it missed the refractive index measured below the gap by 3% on average, while Abbe numbers were about a quarter too high, and absorption near the edge was often only half the measured."}, "notes": ["The chromate ion also absorbs light below this gap, by an excitation within the ion, so the gap is no edge of absorption. The onsets and the Abbe number are then too high, and the index too low.", "The onsets share the error of HSE06's gap. We have no test on chromates, and in our tests on 35 oxides of other early transition metals with wide gaps, HSE06 lay 1.0 eV above the measured edge of absorption on average.", "The remaining notes are on the crystal's structure and ground state.", "In a chromate or an alkali metal's vanadate, the gap in r²SCAN can be too wide, as four were by 15 to 23% in our tests."], "caution": "The crystal's structure or ground state is in some doubt; see the notes after the results.", "values": {"refractive_index_at_long_wavelengths": 2.09, "electronic_permittivity": 4.38, "refractive_index_at_589_nm": 2.17, "refractive_index_at_589_nm_by_polarisation": {"across c": 2.16, "along c": 2.19}, "birefringence_at_long_wavelengths": 0.022, "birefringence_at_589_nm": 0.028, "abbe_number": 18, "onset_of_direct_absorption_at_1_per_μm_eV": 3.97, "onset_above_band_gap_eV": 0.28, "onset_of_direct_absorption_at_10_per_μm_eV": 4.14, "direct_absorption_at_589_nm_per_μm": 0, "efficiency_of_an_ideal_solar_cell_0.5_μm_thick_by_direct_absorption_percent": 0.0}, "structure": {"cell": {"a": 4.058, "c": 14.784}, "sites": [["Y", "4e", 0, 0, 0.3192], ["Cr", "2a", 0, 0, 0], ["O", "4d", 0, 0.5, 0.25], ["O", "8i", 0.2285, 0.2285, 0.0661]], "relaxed_in": "r²SCAN", "starting_structure": "a calculated one, made by putting other elements into a structure from the Materials Project or the Crystallography Open Database and relaxing it with the learned potential PET-OMat"}, "ground_state": {"method": "r²SCAN", "program": "dft", "energy_above_hull_meV_per_atom": 8, "magnetic_order": "none"}, "notes_on_the_results": {"notes": ["Every transition is moved up by 1.10 eV, which makes the least direct gap 3.96 eV, as in HSE06. The band gap in HSE06 is 3.69 eV, and without phonons nothing is absorbed between the two.", "The transition across r²SCAN's least direct gap, at Γ, is weak: its Kane energy 2|p|²/m is 0.46 eV, as a mean over polarisations (0.70 across c and 0.00 along c). That is summed over the 2 transitions within about 0.03 eV of the lowest. The first transition at that point whose mean Kane energy is 1 eV or more lies 0.87 eV higher.", "The polarisations' onsets lie close together: their spread, from where one reaches 1 per μm to where all do, is 0.08 eV.", "Up to 11 eV, the mean ε₂, smoothed by 0.1 eV, has peaks of 6.7 at 4.5 eV, 5.1 at 6.2 eV, 7.1 at 8.8 eV and 4.9 at 10.1 eV.", "The remaining notes are on the crystal's structure and ground state.", "The crystal lies 8 meV per atom above another structure of this formula, one built by analogy with a form of La₂CrO₆, in space group C2/c."]}, "run_times": {"this_property": ["HSE06 single point with band energies (9 atoms, 72 k-points, bands at 4 k-points): 19 s on 16 vCPUs (AMD EPYC).", "r²SCAN single point with independent-particle optics (9 atoms, 147 k-points, 78 bands, k·p interpolation between the k-points): 29 s on 4 vCPUs (AMD EPYC).", "r²SCAN single point with independent-particle optics (9 atoms, 147 k-points, 1 k-point for the optics, 30 empty bands): 10 s on 4 vCPUs (AMD EPYC).", "Together these used 7.7 vCPU-minutes."]}}